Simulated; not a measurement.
{"formula": "BaCrF5", "space_group": "C2/c", "property": "altermagnetism and spin splitting", "method": {"name": "r²SCAN+U (U = 1 eV on Cr)", "program": "dft", "known_error": "Its classing of a given order agreed with a second analysis for all 137 antiferromagnets in our tests, and r²SCAN overstated the largest splitting by 40% in the one metal that we set against photoemission (Yang et al., arXiv:2405.12575)."}, "notes": ["These values belong to the calculated collinear order, which may well not be the real one, and another order would have others.", "The remaining notes are on the crystal's structure and ground state.", "In our tests on five chlorides and bromides, the gap in r²SCAN with a U was up to 1.5 eV too narrow. We have tested no fluoride, whose gap may be several eV too narrow.", "r²SCAN+U can choose the wrong magnetic order, or give one to a crystal that really has none."], "caution": "Some of these results are doubtful; see the notes after them.", "structure": {"cell": {"a": 9.626, "b": 7.073, "c": 7.866, "beta": 113.99}, "sites": [["Ba", "4e", 0, 0.4516, 0.25], ["Cr", "4a", 0, 0, 0], ["F", "4e", 0, 0.0545, 0.25], ["F", "8f", 0.0226, 0.2662, 0.975], ["F", "8f", 0.2116, 0.0323, 0.6085]], "relaxed_in": "r²SCAN+U (U = 1 eV on Cr)", "starting_structure": "a calculated one from the Alexandria database"}, "values": {"is_altermagnet": true, "largest_spin_moment_within_a_sphere_μB": 2.38, "wave_type": "d", "mean_splitting_in_the_top_1_eV_of_filled_states_eV": 0.009, "mean_splitting_in_the_bottom_1_eV_of_empty_states_eV": 0.002, "largest_splitting_in_those_filled_states_eV": 0.046, "is_clearly_below_other_sorts_of_order": false, "best_other_order_less_best_altermagnet_meV_per_magnetic_atom": 0.0}, "ground_state": {"method": "r²SCAN+U", "program": "dft", "energy_above_hull_meV_per_atom": 95, "magnetic_order": "antiferromagnetic"}, "notes_on_the_results": {"notes": ["In the calculated order, spins are opposed in all of the Cr–Cr pairs at 3.93 Å. The real crystal's pattern can be another.", "It is an altermagnet, of d-wave type. No translation or inversion takes one spin's atoms to the other's, but a twofold rotation does. So the two spins' bands are split, with a sign that changes across two surfaces through Γ. Of the orders that were searched, the best that isn't an altermagnet lies within 0.5 meV per Cr of it, which is too close to rank. That compares the best order of each sort on the structure and k-points of the search's rougher runs, and so leaves out what each gains by relaxing. The two oppose about the same shares of the near pairs of spins, so a list of orders by those shares may show them as one. An order that alternates from cell to cell is no altermagnet. For each of the 5 distinct ways to double the cell, the one that is most like this order was also run, with no atom moved from this order's own relaxed structure. The lowest of those, which alternates across the (100) planes, lies within 0.5 meV per Cr of it, which is too close to rank. The energy that is given for the best other order counts the lowest of the doubled cells too.", "The splittings leave out spin–orbit coupling, and are between each band and the same band of the other spin at its k-point. A mean splitting is over a mesh of 1,009 k-points that is skewed to keep off the planes where symmetry allows no splitting. The largest splitting found in the top 1 eV of the filled states is 0.046 eV, between −0.07 and −0.02 eV from the valence top, at the zone-boundary point k = (0.5, 0.5, 0). Bands are paired in order of energy, which understates a splitting where they cross. Here k is in the reciprocal axes of the conventional cell.", "The remaining notes are on the crystal's structure and ground state.", "The crystal lies 95 meV per atom above another structure of this formula, one from the Materials Project in space group P2_12_12_1.", "In rougher runs, whose k-points may differ, another magnetic order lies only 3.0 meV per Cr above the one that is given, and has a gap in r²SCAN+U that is about 0.4 eV narrower."]}, "run_times": {"this_property": ["r²SCAN+U single point with band energies (14 atoms, 192 k-points, bands at 504 k-points, spin-polarised): 46 s on 16 vCPUs (AMD EPYC).", "r²SCAN+U single point, 6 runs (spin-polarised): from 16 s (14 atoms, 96 k-points) to 32 s (28 atoms, 48 k-points) on 16 vCPUs (AMD EPYC), summing to 2.2 min.", "Together these used 48 vCPU-minutes."]}}